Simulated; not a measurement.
{"formula": "Li2Ba2TcO6", "space_group": "R-3m", "property": "magnetic ground state among collinear orders", "method": {"name": "r²SCAN", "program": "dft", "known_error": "On oxides and halides that come out as metals without a U in our tests, it told rightly whether a magnet has a net moment or is an antiferromagnet in 25 of 44, and gave moments to 32 of 38 that have no magnetic order. Its competing phases and elements may have used any of our builds. Put on one zero, their energies agreed within 0.13 meV per atom in nine of ten, but about one magnetic run in fifty ended in another state."}, "notes": ["The moments are spins alone, and a site's is that within a sphere whose radius is about 0.4 of its atom's shortest bond. That holds only a third to three quarters of a 4d or 5d ion's spin.", "The polarisation is averaged over about 0.1 eV.", "Without a U, r²SCAN can turn an insulating oxide or halide with moments into a metal.", "r²SCAN can give a metal moments that are too large, or that the real one lacks, and can choose the wrong order."], "caution": "Some of these results are doubtful; see the notes after them.", "structure": {"cell": {"a": 5.751, "c": 15.136}, "sites": [["Li", "6c", 0, 0, 0.4261], ["Ba", "6c", 0, 0, 0.2344], ["Tc", "3a", 0, 0, 0], ["O", "18h", 0.1559, 0.8441, 0.0738]], "relaxed_in": "r²SCAN", "starting_structure": "a calculated one from the Alexandria database"}, "values": {"magnetic_order": "ferromagnetic", "kind_of_order_is_decided_in_this_method": true, "net_moment_μB_per_formula_unit": 1.0, "magnetisation_T": 0.081, "site_moments_μB": {"Tc": 0.56}, "spin_polarisation_at_fermi_level_percent": 100, "whole_band_gap_of_the_insulating_spin_eV": 2.04, "list_of_orders": [{"order": "parallel spins", "energy_meV_per_magnetic_atom": 0}, {"order": "spins opposed in none of the Tc–Tc pairs at 5.75 Å and all at 6.04 Å", "energy_meV_per_magnetic_atom": 4.9}, {"order": "spins opposed in 1/3 of the Tc–Tc pairs at 5.75 Å and 1/6 at 6.04 Å", "energy_meV_per_magnetic_atom": 5.9}, {"order": "spins opposed in 2/3 of the Tc–Tc pairs at 5.75 Å and 1/3 at 6.04 Å", "energy_meV_per_magnetic_atom": 13.5}]}, "ground_state": {"method": "r²SCAN", "program": "dft", "energy_above_hull_meV_per_atom": 51}, "notes_on_the_results": {"notes": ["By their coarse meshes of k-points, the list's energies can be several meV off.", "This is the lowest state found from eight collinear starts. The list's distances and energies, per Tc, are from rougher runs with fewer k-points, on the structure relaxed from parallel spins. With the full k-points, and relaxed only where that promised a gain, the best other state lies 6.5 meV per Tc higher. The list leaves out further states, from +25 up.", "The Tc ions lie on a symmetry axis and, by a rough count from the net moment, may have their d level partly filled. Uniform strains that split it led to no clearly lower state, but no run started from a Jahn–Teller distortion that alternates from ion to ion. So r²SCAN could have missed a gap that needs such a distortion, or an order of the orbitals or charges.", "It is a half-metal, with its gap in the minority spin."]}}